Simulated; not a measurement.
{"formula": "Co2ZnGa", "space_group": "I4/mmm", "property": "magnetic ordering temperature, exchange couplings and magnons", "method": {"name": "r²SCAN linear response, with a classical Monte Carlo", "program": "The DFT code and UppASD 6.0.2"}, "notes": ["The spins are turned slightly, with all the electrons free to relax, and the energy is mapped on E = −Σ J e·e over pairs of unit vectors, so a positive J favours parallel spins.", "The response is on a k-mesh of 1,000 points, with 92 empty bands and a smearing of 0.1 eV.", "The Curie–Weiss temperature is much rougher than an ordering temperature, and can have the wrong sign where couplings compete.", "A coupling's neighbours are the number of such pairs that an atom of its first site has, on average.", "The remaining notes are on the crystal's structure and ground state.", "r²SCAN puts the magnetic metals Cr, Fe and Co too low in energy beside many of their compounds, so one that has been made can seem unstable, most of all where that element is among its competing phases.", "r²SCAN can give a metal moments that are too large, or that the real one lacks, and can choose the wrong order."], "caution": "Some of these results are doubtful; see the notes after them.", "values": {"neel_temperature_K": 259, "mean_field_temperature_K": 490, "curie_weiss_temperature_K": -817, "model_keeps_the_order": true, "magnon_bandwidth_meV": 438, "mean_spins_with_what_they_induce_μB": {"Co": 0.97}, "chief_couplings": [{"pair": "Co–Co", "distance_Å": 2.81, "neighbours": 4, "spins": "opposed", "J_meV": -27.2}, {"pair": "Co–Co", "distance_Å": 2.98, "neighbours": 2, "spins": "parallel", "J_meV": 13.1}, {"pair": "Co–Co", "distance_Å": 3.97, "neighbours": 4, "spins": "parallel", "J_meV": -6.9}, {"pair": "Co–Co", "distance_Å": 4.09, "neighbours": 8, "spins": "opposed", "J_meV": -5.5}, {"pair": "Co–Co", "distance_Å": 5.62, "neighbours": 4, "spins": "parallel", "J_meV": -14.4}, {"pair": "Co–Co", "distance_Å": 5.96, "neighbours": 2, "spins": "parallel", "J_meV": 1.5}, {"pair": "Co–Co", "distance_Å": 6.28, "neighbours": 8, "spins": "opposed", "J_meV": -1.3}]}, "structure": {"cell": {"a": 3.971, "c": 5.958}, "sites": [["Co", "4d", 0, 0.5, 0.25], ["Zn", "2a", 0, 0, 0], ["Ga", "2b", 0, 0, 0.5]], "relaxed_in": "r²SCAN", "starting_structure": "a calculated one from the Open Quantum Materials Database"}, "ground_state": {"method": "r²SCAN", "program": "dft", "energy_above_hull_meV_per_atom": 49, "magnetic_order": "antiferromagnetic"}, "notes_on_the_results": {"notes": ["With all its spins parallel, the crystal lies 31 meV per spin above this order in r²SCAN, which is far less than in the model. So its spins don't follow the model, and none of these values can be relied on.", "In this calculation it is a metal.", "All of one atom's couplings add up to: Co +127 meV. In such a sum each counts as positive where it favours this order. The model fades them out between 7 and 14 Å, and each sum is of the faded ones, though the chief couplings are given whole. In the model, parallel spins lie 169 meV per spin above this order, with the structure held.", "In the model this order is stable against every small turn, so no spiral, canting or other order lies lower.", "Moments this small change their size as they turn, which the model leaves out, so the temperatures may be wrong by a factor of two or more. Couplings that oppose this order cancel 45% of those that favour it. The Monte Carlo's figure is sensitive to errors in that share.", "The magnons are from linear spin-wave theory without anisotropy, and long waves travel at 150 km/s in the fastest direction and 29 in the slowest. But the long waves depend too much on distant couplings for that to be given as a value. The higher magnons would be broadened by the electrons' spin flips. The model holds these small moments at a fixed size, so its magnons may be far off.", "The remaining notes are on the crystal's structure and ground state.", "The crystal's relaxation began in space group Fm-3m with 4 atoms in the primitive cell, and didn't keep that symmetry.", "Against the structure on which the magnetic orders were first compared, the lowest one's relaxation strains the crystal by up to 4.9%."]}, "run_times": {"this_property": ["r²SCAN single point (8 atoms, 150 k-points, spin-polarised, light settings): 7 s on 4 vCPUs (AMD EPYC).", "r²SCAN single point with exchange couplings (8 atoms, 1,000 k-points, spin-polarised): 16 min on 16 vCPUs (AMD EPYC).", "UppASD, classical Heisenberg Monte Carlo temperature scan with the model's ground state and spin waves (4 spins and 952 couplings per cell, supercells of some thousands of spins): 32 s on 16 vCPUs (Intel Xeon).", "Together these used 4.5 vCPU-hours."]}}